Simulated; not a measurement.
{"formula": "TiRuRhSn", "space_group": "F-43m", "property": "a calculation that gave no result", "of": {"calculation": "magnetocrystalline anisotropy", "settings": {"functional": "r2SCAN", "self-consistent": false}}, "method": {"name": "magnetocrystalline anisotropy, for the crystal as relaxed in r²SCAN", "program": "dft"}, "notes": ["The remaining notes are on the crystal's structure and ground state.", "The magnetic orders were compared without spin–orbit coupling, which is strong on Ru and Rh, and can change which is lowest.", "r²SCAN can give a metal moments that are too large, or that the real one lacks, and can choose the wrong order."], "caution": "The crystal's structure or ground state is in some doubt; see the notes after the results.", "structure": {"cell": {"a": 6.289}, "sites": [["Ti", "4a", 0, 0, 0], ["Ru", "4c", 0.25, 0.25, 0.25], ["Rh", "4d", 0.75, 0.75, 0.75], ["Sn", "4b", 0.5, 0.5, 0.5]], "relaxed_in": "r²SCAN", "starting_structure": "a calculated one from the Alexandria database"}, "ground_state": {"method": "r²SCAN", "program": "dft", "energy_above_hull_meV_per_atom": 76, "magnetic_order": "ferromagnetic", "kind_of_order_is_decided_in_this_method": false}, "notes_on_the_results": {"notes": ["No orbital moments are given, since the spins' response to spin–orbit coupling could not be solved. By its cubic symmetry the crystal has no anisotropy of second order.", "The remaining notes are on the crystal's structure and ground state.", "The search of magnetic orders also led to another form, with space group I-4m2 and 15.45 Å³ per atom, which is 30 meV per atom lower, and which the energy above the hull doesn't count."]}, "run_times": {"this_calculation": ["r²SCAN single point with force-theorem magnetic anisotropy, stopped by an error (4 atoms, 9×9×9 k-mesh, spin-polarised): 10 s on 16 vCPUs (AMD EPYC)."]}}